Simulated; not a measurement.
{"formula": "Hf2Ni3", "space_group": "I4/mmm", "property": "electric field gradients and quadrupole couplings", "method": {"name": "r²SCAN", "program": "our DFT code", "known_error": "In our tests on 74 crystals, none a known magnet or with a U, 83 quadrupole couplings lay typically 10% from the measured ones, but small ones can be far off, and in four salts with nearly degenerate d orbitals Fe's Mössbauer splittings were mostly 1.6 to 3 times too large."}, "notes": ["The gradients are for atoms at rest. Vzz is the tensor's principal value of largest size. A coupling is the size of eQVzz/h, for the isotope's tabulated quadrupole moment Q (Stone, IAEA, INDC(NDS)-0833, 2021). A site's number counts its element's sites in the structure's order.", "Spin–orbit coupling is left out, which can move the gradients at and beside Hf. In our tests it moved some heavy elements' by next to nothing, and Bi's in Bi₂Se₃ by over half.", "The gradients are those of the magnetic state, whose order, uneven filling of the orbitals or slight distortion can give a site a gradient or an asymmetry that the structure's symmetry forbids. Where it makes a site's atoms differ, the largest is given. An NQR line leaves out the hyperfine field of that order, which would split it."], "caution": "Some of these results are doubtful; see the notes after them.", "values": {"sites": {"Hf": {"Vzz_1e21_V_per_m2": 7.01, "asymmetry": 0.0, "Vzz_axis": "along c (towards a neighbouring Ni)", "isotope": "177Hf", "quadrupole_coupling_size_MHz": 571, "highest_NQR_line_MHz": 122}, "Ni1": {"Vzz_1e21_V_per_m2": -0.32, "asymmetry": 0.06, "isotope": "61Ni", "quadrupole_coupling_size_MHz": 1.26, "highest_NQR_line_MHz": 0.632}, "Ni2": {"Vzz_1e21_V_per_m2": -2.54, "asymmetry": 0.0, "isotope": "61Ni", "quadrupole_coupling_size_MHz": 9.95, "highest_NQR_line_MHz": 4.98}}}, "structure": {"cell": {"a": 3.241, "c": 13.958}, "sites": [["Hf", "4e", 0, 0, 0.3888], ["Ni", "2a", 0, 0, 0], ["Ni", "4e", 0, 0, 0.2009]], "relaxed_in": "r²SCAN", "starting_structure": "a calculated one from the Open Quantum Materials Database"}, "ground_state": {"method": "r²SCAN", "program": "our DFT code", "energy_above_hull_meV_per_atom": 76, "magnetic_order": "antiferromagnetic", "kind_of_order_is_decided_in_this_method": false}, "notes_on_the_results": {"notes": ["The gradient at Ni1 and Ni2 is less sure than the known error says. In our repeats of gradients over 0.3 × 10²¹ V/m² that passed our other checks, our DFT code's and VASP's sizes differed by over a quarter at 17 of 48 sites of Ni and 12 of 44 of Ir, against 4% of all others.", "At Ni1 and Ni2, a coarser mesh of k-points may change the gradient by up to a quarter, or by 0.04 × 10²¹ V/m² where it is small.", "The remaining notes are on the crystal's structure and ground state.", "The crystal's relaxation began in space group Cmcm with 10 atoms in the primitive cell, and ended within 0.03 Å of the higher symmetry of space group I4/mmm.", "The magnetic order is undecided, since the lowest states are too close to rank with confidence. Only some starts reach its moments, and DFT often gives such a metal moments that the real one lacks, so this one's may not be real."]}, "run_times": {"this_property": ["Our DFT code, r²SCAN single point with electric field gradients, 2 runs (10 atoms, spin-polarised): 83 s (1,344 k-points) and 1.9 min (2,700 k-points) on 16 vCPUs (Intel Xeon)."]}}